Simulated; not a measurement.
{"compound": "Pd(C7H5O2)2", "formula": "C14H10O4Pd", "g_per_mol": 348.6, "ligands_with_charges_guessed_from_their_bond_lengths": {"C7H5O2": "O=c1cccccc1[O-], bound by 2 O"}, "crystal": "The start is a measured structure (at 293 K, Steyl, 2005, doi:10.1107/S1600536805026619; COD 2206677). As it's used here, it's in P2_1/c and is made of molecules, with 4 C14H10O4Pd in a primitive cell.", "method": "Plane-wave PAW DFT in VASP 6.6.1, at 520 eV, without spin–orbit coupling. rev-vdW-DF2 relaxed the crystal, with its cell and in its starting symmetry unless a mode at Γ proved clearly unstable, and the free molecule. r²SCAN-D4, r²SCAN+rVV10 and, in all but the dearest crystals, PBE0-D4 are single points on those structures. The compound is taken to stay this crystal and to evaporate whole: melting, other crystal forms, the loss of a ligand and decomposition weren't calculated, so a value doesn't show that it can be sublimed. Each molecule is in a cube that keeps it over 9 Å from its images, with a dipole correction. The crystal's k-mesh is 2×2×1 for its energies, in a primitive cell of 7.3×10.9×15.0 Å, and repeats over at least 10.5 Å for its relaxation. PBE0's exact exchange is cut off at 7 Å in both phases. No larger or smaller molecule was tried in the vapour. Every method shares rev-vdW-DF2's harmonic vibrations. The crystal has no thermal expansion or disorder, which overstates the entropy of sublimation and the pressure. The gas is ideal, with one conformer and any mirror image. Above its melting point the real pressure is the liquid's, which is lower. The vibrations come from finite differences, of 0.007 Å in the gas and 0.007 Å in the crystal, in a cell of 232 atoms at one k-point, with Phonopy and no dipole–dipole correction. Imaginary modes count as real, and none as under 8 cm⁻¹.", "known_errors": ["In a check against measurements, rev-vdW-DF2 met our marks for enthalpies and temperatures, but missed our mark for changes between like compounds. They're mostly halides, carbonyls, cyclopentadienyls and β-diketonates, with no amide or alkoxide. Some vibrations, single points and gases' shapes were redone after its first scores.", "On 69 measured crystals the enthalpy's mean error was 13% in rev-vdW-DF2, 13% in r²SCAN-D4, 19% in r²SCAN+rVV10 and 11% in PBE0-D4, with biases of +8%, +3%, +17% and +3%. Part of that is the measurements', as two of one compound differ by 13% on average, in the 39 that have several. In rev-vdW-DF2 the change between 92 like pairs was off by 14 kJ/mol (81% of its mean size), with the right sign in 40 of the 53 changes of 10 kJ/mol or more.", "On 29, the kelvins at which a measured pressure is reached were off by 8%, 12%, 8% and 12%, in that order of methods, and the pressures by a mean 1.0, 1.6, 1.0 and 1.7 powers of ten. For the 16 metal-organics, hypothetical packings included, log10 of the calculated pressure over the measured one averaged +1.2, +1.9, +0.1 and +2.4, and 9 M(acac)3's entropies of sublimation were 12 to 20% too high, which r²SCAN+rVV10's high enthalpies offset.", "Hypothetical packings were off by 24% in 25 enthalpies and 15% in 6 temperatures, in rev-vdW-DF2. The worst temperature, ZrBr4's, was off by -44%.", "A second DFT program, our DFT code, repeated 44 early crystals' static energies on the same structures. It differed by a mean 1.5% in r²SCAN+rVV10, but was always lower in rev-vdW-DF2: by 4 to 7% for compounds with carbon, and by up to 18% for halides.", "In small crystals, 680 eV (six tested) or finer grids (five) moved the static energies by 0.6% at most. Another 3 Å on the least vacuum and the mesh's least repeat (eleven) moved them by up to 0.3%, or 2% in SbI3. A larger cell for the vibrations moved six crystals' entropies by up to 1.6%, and their lowest optical modes by up to 7%, but in 39 whose first cell had forces of over 0.04 eV/Å it moved the entropy by up to 6%, and in 17 of those a low mode by 10 to 58%. ", "For a random 30 early molecules of over 35 atoms, a longer search of the gas's shapes, from another seed, gained at most 0.6 kJ/mol (0.3% of the static energy). "], "spin": {"net_unpaired_electrons": "0", "about": "The lowest that was found in r²SCAN, for the molecule in its starting shape. It's held in both phases, with the crystal's molecules parallel.", "others_in_kJ_per_mol_above_it": {"2": 191}}, "sublimation": [{"change": "Pd(C7H5O2)2, crystal → Pd(C7H5O2)2, gas", "static_energy_kJ_per_mol": {"rev-vdW-DF2": 152.0, "r²SCAN-D4": 155.5, "r²SCAN+rVV10": 166.7, "PBE0-D4": 156.7, "range": "14.7 kJ/mol, 9% of their mean size"}, "enthalpy_at_298_K_kJ_per_mol": {"rev-vdW-DF2": 147.2, "r²SCAN-D4": 150.6, "r²SCAN+rVV10": 161.9, "PBE0-D4": 151.9, "range": "14.7 kJ/mol, 10% of their mean size"}, "entropy_at_298_K_and_1_bar_J_per_mol_K": 220, "zero_point_change_kJ_per_mol": -3.4}], "vapour_pressure_over_the_crystal": {"°C": [25, 225, 275, 325], "log10_Pa": {"r²SCAN-D4": [-9.9, 0.6, 2.0, 3.2], "r²SCAN+rVV10": [-11.9, -0.6, 0.9, 2.2], "PBE0-D4": [-10.1, 0.5, 1.9, 3.1]}, "K_at_which_it_is_133_Pa_(1_Torr)": {"rev-vdW-DF2": 540, "r²SCAN-D4": 553, "r²SCAN+rVV10": 595, "PBE0-D4": 558, "range": "55 K, 10% of their mean size"}}, "parts_of_the_first_static_energy_kJ_per_mol": {"parting_the_rigid_molecules_in_rev-vdW-DF2": 154.8, "their_relaxing_in_the_gas_in_rev-vdW-DF2": -2.8, "the_D4_term_of_r²SCAN-D4": 83.1, "the_D4_term_of_PBE0-D4": 147.7}, "in_rev-vdW-DF2": {"mean_bonds_Å": {"measured": {"Pd–O": 1.984}, "relaxed_crystal": {"Pd–O": 1.992}, "gas": {"Pd–O": 1.988}}, "crystal": {"density_g_per_cm3": 1.948, "short_contacts_between_molecules_Å": {"O···H": 2.28, "C···C": 3.27, "C···H": 2.72, "Pd···Pd": 3.78}, "lowest_optical_modes_at_Γ_cm-1": "27 28 31 34 35 40 43 48 49 50 54 59", "space_group": "P2_1/c", "hall_symbol": "-P 2ybc", "cell_Å_and_degrees": [7.327, 10.851, 14.953, 90.0, 90.525, 90.0], "fractional_sites": "Pd 0.1184 0.1171 0.9272; O 0.1473 0.2594 0.0103; O 0.8571 0.1649 0.9361; O 0.3797 0.0708 0.9219; O 0.0961 0.9748 0.8422; C 0.6674 0.4679 0.1163; C 0.5869 0.7598 0.7553; C 0.8548 0.4748 0.1330; C 0.5764 0.3849 0.0601; C 0.6717 0.8423 0.8140; C 0.4018 0.7540 0.7325; C 0.9961 0.4051 0.0972; C 0.6464 0.2918 0.0065; C 0.5956 0.9373 0.8635; C 0.2569 0.8258 0.7621; C 0.9910 0.3088 0.0341; C 0.8286 0.2563 0.9924; C 0.4130 0.9759 0.8696; C 0.2547 0.9237 0.8239; H 0.5823 0.5340 0.1520; H 0.6763 0.6936 0.7221; H 0.8979 0.5443 0.1819; H 0.4275 0.3921 0.0577; H 0.8195 0.8328 0.8224; H 0.3628 0.6830 0.6840; H 0.1345 0.4277 0.1204; H 0.5470 0.2355 0.9696; H 0.6893 0.9917 0.9051; H 0.1221 0.8024 0.7344"}, "gas": {"Pd(C7H5O2)2": {"search": "The learned potential OrbMol-v2 relaxed 8 shaken starts, with any groups turned, and no other isomer tried. DFT relaxed the shape that it has in the crystal's start, and the potential's lowest. They ended within 0.3 kJ/mol.", "ligand_atoms_at_bonding_distance": "Pd has 4 O", "dipole_D": 0.0, "symmetry_within_0.3_Å": {"symmetry_number": 4}, "lowest_modes_cm-1": "24 48 57 80 96 150 175 184 200 235 270 310", "structure_Å": "Pd 0.000 0.000 0.000; O 0.234 -1.677 -1.042; O -1.690 0.070 -1.045; O 1.690 -0.070 1.045; O -0.234 1.677 1.042; C -2.800 -3.090 -4.014; C 2.800 3.090 4.014; C -1.574 -3.600 -3.582; C -3.426 -1.918 -3.585; C 3.426 1.918 3.585; C 1.574 3.600 3.582; C -0.683 -3.092 -2.643; C -3.007 -0.981 -2.647; C 3.007 0.981 2.647; C 0.683 3.092 2.643; C -0.757 -1.923 -1.859; C -1.839 -0.941 -1.861; C 1.839 0.941 1.861; C 0.757 1.923 1.859; H -3.329 -3.674 -4.771; H 3.329 3.674 4.771; H -1.263 -4.539 -4.048; H -4.390 -1.699 -4.054; H 4.390 1.699 4.054; H 1.263 4.539 4.048; H 0.229 -3.667 -2.461; H -3.668 -0.127 -2.468; H 3.668 0.127 2.468; H -0.229 3.667 2.461"}}}, "run_times": ["r²SCAN single point on a molecule, to choose its spin, in VASP, 2 runs (29 atoms): 78 to 261 s each on 16 vCPUs (Intel Xeon).", "rev-vdW-DF2 relaxation of a crystal and its cell in VASP (116 atoms): 662 s on 16 vCPUs (AMD EPYC).", "rev-vdW-DF2 force constants of a crystal by finite differences in VASP, 8 runs (232 atoms): 2,392 to 3,194 s each on 32 vCPUs (AMD EPYC, Intel Xeon).", "phonons and free energies from the force constants, in Phonopy (116 atoms): 5 s on 4 vCPUs (AMD EPYC).", "single points on a crystal, up to r²SCAN+rVV10, in VASP (116 atoms): 378 s on 16 vCPUs (AMD EPYC).", "single points on a crystal, up to PBE0, in VASP (116 atoms): 1,792 s on 16 vCPUs (AMD EPYC).", "rev-vdW-DF2 single point on a molecule in its crystal's shape, in VASP (29 atoms): 116 s on 16 vCPUs (Intel Xeon).", "a search of a molecule's shapes, with the learned potential OrbMol-v2 (29 atoms): 18 s on 8 vCPUs (AMD EPYC).", "rev-vdW-DF2 relaxation of a molecule in VASP, 2 runs (29 atoms): 336 to 475 s each on 16 vCPUs (AMD EPYC).", "rev-vdW-DF2 force constants of a molecule by finite differences in VASP, 2 runs (29 atoms): 2,227 to 2,872 s each on 16 vCPUs (AMD EPYC).", "single points on a molecule, up to r²SCAN+rVV10, in VASP (29 atoms): 515 s on 16 vCPUs (AMD EPYC).", "single points on a molecule, up to PBE0, in VASP (29 atoms): 973 s on 16 vCPUs (AMD EPYC)."]}